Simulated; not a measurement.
{"formula": "Y3ONS2", "space_group": "C2/m", "property": "point defect", "of": {"defect": "S vacancy", "site": ["S", "4i", 0.2152, 0, 0.1519]}, "method": {"name": "r²SCAN supercell at one k-point, searched from several starting structures in PBEsol, relaxed in VASP, given its energies by single points in our DFT code, corrected for its size, and set against HSE06's band edges", "program": "VASP 6.6.1 for the supercells' structures, with our DFT code for their energies, our DFT code for the band edges and the permittivity, and pydefect 0.10.1 for the correction", "known_error": "Seven anion vacancies' levels were 0.6 eV from measured ones on average; formation energies were 0.5 eV off for Schottky and Frenkel pairs, nearly all in halides, and a like calculation of neutral oxygen vacancies was 0.8 eV off. All those tests but the oxygen vacancies' had VASP's energies for the supercells, and not our DFT code's. The cells weren't relaxed again in our DFT code, which would usually change the energies only slightly. A capture's relaxation and emission peak are more sensitive to that."}, "notes": ["The remaining notes are on the crystal's structure and ground state.", "The gap in r²SCAN is typically 20 to 30% too narrow, by our tests."], "caution": "Some of these results are doubtful; see the notes after them.", "values": {"host_band_gap_eV": 3.24, "stable_charges": [2, 1, 0], "further_charges_may_be_stable": true, "transition_levels": [{"charges": "+2/+1", "above_valence_band_eV": 1.53, "below_conduction_band_eV": 1.71}, {"charges": "+1/0", "above_valence_band_eV": 2.51, "below_conduction_band_eV": 0.72}], "formation_energy_with_fermi_level_at_valence_band_top_eV": {"+2": -2.2, "+1": -0.67, "0": 1.84}, "formation_energy_with_fermi_level_in_mid_gap_eV": 0.94, "growth_for_these_energies": {"favours_the_defect": "most", "chemical_potentials_from_elements_at_0_K_eV": {"S": -3.16}, "in_equilibrium_with": ["the phases into which the crystal would decompose, in its place", "solid Y₄N₂S₃ from the Materials Project", "solid YN from the Materials Project", "solid Y₅S₆ from Alexandria"]}, "opposite_growth": {"chemical_potentials_from_elements_at_0_K_eV": {"S": -2.0}, "in_equilibrium_with": ["the phases into which the crystal would decompose, in its place", "N₂ gas at 1000 K and 1 bar", "solid Y₄N₂S₃ from the Materials Project", "solid Y₂S₃ (structure by analogy)"], "adds_to_formation_energy_eV": 1.16}, "unpaired_electrons": {"+2": 0, "+1": 1, "0": 0}, "capture_of_a_carrier": {"charge_before": 2, "captures": "electron", "zero_phonon_line_eV": 1.71, "relaxation_energy_eV": 0.55, "mean_phonon_energy_meV": 37, "huang_rhys_factor": 14.8, "classical_barrier_to_nonradiative_capture_eV": 0.6, "emission_peak_if_radiative_eV": 1.16, "emission_width_at_300_K_eV": 0.43}}, "structure": {"cell": {"a": 15.134, "b": 3.825, "c": 9.522, "beta": 99.54}, "sites": [["Y", "4i", 0.0524, 0, 0.2625], ["Y", "4i", 0.1967, 0, 0.672], ["Y", "4i", 0.3895, 0, 0.0555], ["O", "4i", 0.4599, 0, 0.8613], ["N", "4i", 0.0951, 0, 0.8055], ["S", "4i", 0.2152, 0, 0.1519], ["S", "4i", 0.3648, 0, 0.5302]], "relaxed_in": "r²SCAN", "starting_structure": "a calculated one, made by putting other elements into a structure from the Materials Project or the Crystallography Open Database and relaxing it with the learned potential PET-OMat"}, "ground_state": {"method": "r²SCAN", "program": "our DFT code", "energy_above_hull_meV_per_atom": 7, "magnetic_order": "none"}, "notes_on_the_results": {"notes": ["Charges from +2 to 0 were calculated, in a supercell of 56 atoms whose images lie 9.5 Å apart. There, at one mean-value k-point, away from Γ, VASP relaxed seven defect structures with PBEsol, and then, with r²SCAN, the best at each charge that the defect held. A relaxation stops, often at its first step in the second functional, once it is predicted to gain under 4 meV more in the first or 8 meV in the second, and that gain is counted. One that runs out of steps may have up to 50 meV left. The size correction (after Kumagai and Oba) uses a static permittivity of 12.4 to 14.9 by axis. Of two sites it is on the one that is lowest at a charge of +2, by 0.18 eV in PBEsol. Its other charges were started only there, and on another site its levels may differ.", "Aligned by the mean electrostatic potential, HSE06's valence-band top lies 0.49 eV below r²SCAN's, and its conduction-band bottom 0.16 eV above r²SCAN's, whose gap is 2.59 eV with the supercell's settings. Unless it is said below, a deep level stays put while those edges move, so its depth changes by that edge's shift.", "The formation energies and levels are from single points in our DFT code with r²SCAN, at the same k-point, on the structures that VASP relaxed: the perfect cell's and the defect's at charges of +2, +1 and 0. The elements' energies are our DFT code's too, as the chemical potentials are. The structures, the spins, the orbitals that decide which states count and the relaxation that follows a capture are VASP's. So are r²SCAN's own gap and band edges above.", "At a charge of +2, its 6 nearest Y (at first 2.74 to 3.01 Å away) move about 0.15 Å outwards, and its 2 nearest O (at first 3.25 Å away) move about 0.1 Å inwards. At a charge of +1, with one unpaired electron and 49% of the atoms' spin on two Y, its 6 nearest Y (at first 2.74 to 3.01 Å away) move about 0.05 Å outwards, and its 2 nearest O (at first 3.25 Å away) move about 0.05 Å inwards. At a charge of 0, its 6 nearest Y (at first 2.74 to 3.01 Å away) move by under 0.05 Å on average, and its 2 nearest O (at first 3.25 Å away) move about 0.05 Å inwards.", "These energies put the crystal 7 meV per atom above its competing phases of other formulas, which is within the functional's error, so it is taken as level with them, which narrows the chemical potentials' range or fixes them.", "At a charge of +2 the defect can capture an electron from the conduction-band bottom, which frees 1.71 eV. The atoms then move, by 2.6 amu^½ Å in mass-weighted distance, and give 0.55 eV to phonons, so the emission peaks at 1.16 eV. Of that relaxation, 0.21 eV is the correction for the cell's size, mostly for the ions' polarisation beyond it. The motion and its forces are only those within the cell. By the forces that set off that motion, the phonons' mean energy is 37 meV, and so the Huang–Rhys factor is 15. That makes the band 0.34 eV wide at half its height in the cold, and 0.43 eV at 300 K. The two states' parabolas cross 0.60 eV up, which is the classical barrier to capture without light. Any error in HSE06's gap passes into these energies. Stiff modes rule the phonons' mean energy, so the Huang–Rhys factor is a lower bound. In our tests in GaN, this method's emission peaks were 0.15 to 0.9 eV too low.", "No run was made at a negative charge, since the search stops where PBEsol shows no level of the defect's own for more electrons, so such a state isn't ruled out.", "With the Fermi level at the valence-band top, O on S's site and a distant vacancy of O together cost 0.7 eV less by VASP, so there this vacancy may turn into such a pair.", "N₂ and O₂ are taken as no richer than at 1000 K and 1 bar, and all else is at 0 K. With the Fermi level less than 1.10 eV above the valence-band top its energy is below zero, so it would form until it had pushed the Fermi level back.", "HSE06 often makes so wide a gap too narrow, by a few tenths of an eV or, in the widest, by over 2 eV, so levels may lie further from one edge or both than is given, and one just inside the true gap may be missed. The edges' error also passes into the formation energies of charged states, and of those with a shallow or localised carrier."]}, "run_times": {"this_property": ["Our DFT code, r²SCAN single point (14 atoms, 36 k-points): 8 s on 4 vCPUs (AMD EPYC).", "Our DFT code, HSE06 single point with band energies (14 atoms, 36 k-points, bands at 3 k-points): 80 s on 16 vCPUs (AMD EPYC).", "Our DFT code, r²SCAN single point with band energies (14 atoms, 81 k-points, bands at 4 k-points): 13 s on 4 vCPUs (AMD EPYC).", "Our DFT code, r²SCAN DFPT Γ-point phonons, permittivity and Born charges with their ground state (14 atoms, 60 k-points, further k-points of its own for the field's response): 60 s on 16 vCPUs (AMD EPYC).", "pydefect, finite-size charge corrections, 9 runs: 2 to 4 s each on 4 vCPUs, summing to 25 s.", "Our DFT code, r²SCAN single point, 4 runs (1 k-point): from 37 s (55 atoms) to 70 s (55 atoms, spin-polarised, charged cell) on 4 vCPUs (Intel Xeon), summing to 3.2 min.", "Its runs, timed or not, include those on the perfect crystal, and any on an element, but not those behind its hull of competing phases."]}}